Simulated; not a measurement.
{"what": "Modifying a surface, as before an etch: O replaced by 2 Cl, on bare monoclinic ZrO₂(-111)", "coverage": "7 exchanges in the cell, which is 5.3 per nm², or 7/3 for each (1×1) cell of the unreconstructed face", "series": "The coverage changes, through 1, 2, 4, 7 and 9 in the cell.", "method": "Plane-wave PAW DFT in our DFT code, with a smooth cutoff centred on 570 eV, a Γ-centred 2×2 mesh, a dipole correction, and Gaussian smearing of 0.02 eV, extrapolated to zero. Slabs and gases were relaxed in r²SCAN+rVV10. RPBE, rev-vdW-DF2 and HSE06 are single points on the r²SCAN+rVV10 structures and lattice, and of those only rev-vdW-DF2 has dispersion. The cell keeps the untreated lattice, so a modified layer can be strained. Energies have no zero-point, thermal or spin–orbit terms, and none is a barrier. Each slab's energy had a search for lower electronic states, spin-polarised ones included (a lighter one in HSE06). Each gas is the lowest of a few shapes, in each functional's own lowest spin, which needn't be the measured ground state.", "starting_surface": "Zr₃₆O₇₂, over 133.1 Å². The slab was cut from the bulk crystal, with 3 trilayers, of which the lowest is held. Its back is bare and relaxed.", "search": "Basin hopping with short anneals, on the learned potentials PET-MAD-XS and PET-MAD-S (1.6), which have no spin, tried 13,319 structures, with the added atoms on the surface, in its bonds and beneath it. From the lowest, 200 more were tried on another learned potential. The lowest structures on like materials, at a neighbouring coverage (after a further search) and with other added elements were also tried here, first on a learned potential. The surface's own atoms could move, but none was added or lost beyond the exchange, which fixes only the net composition. A structure didn't count if a molecule had come off, if two like added atoms had bonded, if one lay among the held atoms, or if it stood over 6 Å above the starting top. DFT calculated 19 of them and relaxed 9, with PET-MAD-S choosing the optimiser's steps. The lowest in this cell needn't be the real surface's form, nor one that it can reach.", "known_errors": "This surface's values haven't been checked against measurements. On elemental metals, r²SCAN+rVV10 overbound 14 measured adatoms by a mean 12% of their bonds (0.41 eV), and RPBE erred by 5%. Against nine measured enthalpies of reactions among main-group gases, the bare electronic energies were off by a mean 2% (0.16 eV) in r²SCAN+rVV10, 8% in RPBE, 5% in rev-vdW-DF2 and 2% in HSE06. Against four of tungsten's fluorides, which also lack spin–orbit coupling, r²SCAN+rVV10 overbound by a mean 7% (0.9 eV). Removal energies haven't been checked against measurements, and aren't etch rates. They can jump by several eV between coverages, with how well the hole heals. Of about 1,600 whose remaining atoms another calculation also reached, a fifth were over 10% lower with the rest in its lowest known form. RPBE's removal energies can be far below the others'. In one test each on Si, TiN and HfO₂, relaxing the slabs in RPBE at its own volume raised them by 1, 5 and 19% (up to 0.65 eV), which closed under a fifth of that difference. A second search, twice as hard and from another seed, ended over 0.05 eV a cell above or below the first in 3 of 78 plain overlayers, and in 33 of 76 rebuilt layers. Those 33 differed by a median 3% of the mean reaction energy (0.04 eV), and four by over 10%. On the same structures and one k-point, VASP differed from our DFT code by a mean 0.7% in both 173 reaction energies (0.01 eV) and 100 removal energies (0.03 eV). Lower structures can still have been missed. A rebuilt layer's shift of levels depends on the structure that its search ended in, which all the methods share. In 76 such layers a second search moved it by a mean 22% (0.24 eV) in r²SCAN+rVV10, and by up to 2 eV, with a change of sign. It moved 78 plain overlayers' shifts by a mean 4%, and seven of those by 0.05 to 0.5 eV.", "lowest_structure_in_r²SCAN+rVV10": "Back bonds broken in the cell, besides those of the atoms that were exchanged: 1. Added atoms that lie beneath a neighbour: 4. Atoms other than H, N, O, S and halogens that lie over 1.2 Å from the starting places that they best match: 1 Zr (up to 5.7 Å; 1 lifted by over 1.5 Å, and at most 3.9).", "reaction_energies_eV (negative is downhill)": [{"reaction": "O(surface) + 2 HCl(g) → 2 Cl(surface) + H₂O(g)", "mean_from_the_starting_surface": {"r²SCAN+rVV10": -1.16, "RPBE": -0.48, "rev-vdW-DF2": -0.99, "HSE06": -0.92}, "methods_on_its_sign": "they agree", "mean_from_4_to_7_in_the_cell": {"r²SCAN+rVV10": -0.23, "RPBE": 0.0, "rev-vdW-DF2": -0.19, "HSE06": -0.14}}, {"reaction": "O(surface) + Cl₂(g) → 2 Cl(surface) + 1/2 O₂(g)", "mean_from_the_starting_surface": {"r²SCAN+rVV10": -0.6, "RPBE": 0.07, "rev-vdW-DF2": -0.29, "HSE06": -0.26}, "methods_on_its_sign": "they disagree, though the two with dispersion agree"}], "taking_off_an_atom": {"about": "The energy to take one atom of the surface into the gas, alone or with ligands from within 5 Å. PET-MAD-S ranked up to 12 unlike atoms that have enough within that reach, mostly with only their own and the nearest others, and DFT relaxed what the easiest of those left behind. That had no further search, so each value is an upper bound on its reaction's energy in this cell. A lone atom was taken from a modified site. Bonds and moves are net changes, since a like atom can drop into the hole. Only these products were tried.", "from_this_surface": [{"leaves_as": "ZrCl₄(g)", "its_unpaired_electrons_in_r²SCAN+rVV10": 0, "energy_eV": {"r²SCAN+rVV10": 1.33, "RPBE": -0.27, "rev-vdW-DF2": 1.07, "HSE06": 0.55}, "methods_on_the_sign": "they disagree, though the two with dispersion agree", "bonds_cut": {"Zr–Cl": 3}, "its_ligands": "It had 4 of its 4 ligands already.", "atoms_tried": 4, "largest_move_of_the_rest_Å": 0.68}]}, "the_modified_layer": {"about": "All in r²SCAN+rVV10, as means over each group. For the surface's own atoms, two numbers are the values before and after the modification. Bonds are judged by distance. A back bond joins two of the starting surface's atoms, other than H and terminal groups, and counts as broken once it's 25% longer or another atom has gone into it. ICOHP (more negative for a stronger covalent bond, and not a bond energy) and the bond order ICOBI come from our DFT code's own, still provisional projection, and compare only between bonds of the same elements. Bader's charges are left out where their basins are in doubt. Löwdin's depend on the projection, and show only trends.", "added_atoms": [{"atoms": "6 Cl, bonded to 2 Zr", "height_over_those_Å": 1.74, "Bader_charge_e": -0.64, "Löwdin_charge_e": -0.26, "Cl–Zr": {"length_Å": 2.585, "range_Å": [2.44, 2.76], "ICOHP_eV": -3.21, "ICOBI": 0.51}}, {"atoms": "4 Cl, bonded to 2 Zr, with at least one of those over 0.6 Å above it", "height_over_those_Å": 0.54, "Bader_charge_e": -0.69, "Löwdin_charge_e": -0.33, "Cl–Zr": {"length_Å": 2.615, "range_Å": [2.52, 2.75], "ICOHP_eV": -2.99, "ICOBI": 0.46}}, {"atoms": "4 Cl, bonded to 1 Zr", "height_over_those_Å": 1.36, "Bader_charge_e": -0.59, "Löwdin_charge_e": -0.27, "Cl–Zr": {"length_Å": 2.35, "range_Å": [2.33, 2.39], "ICOHP_eV": -5.36, "ICOBI": 1.04}}], "lowest_and_highest_added_atom_over_the_starting_top_Å": [-2.09, 4.6], "mean_distance_to_the_nearest_like_added_atom_Å": {"Cl": 3.25}, "the_surface's_atoms": [{"atoms": "6 Zr, bonded to 1 Cl of the added atoms", "rise_Å": -0.01, "Bader_charge_e": [2.66, 2.64], "change_of_Löwdin_charge_e": -0.08, "back_bonds_an_atom": {"before": 6.3, "kept": 5.7, "lost_in_the_exchange": 0.7}, "kept_back_bonds": {"to": "O", "length_Å": [2.15, 2.139], "ICOHP_eV": [-4.14, -4.19], "ICOBI": [0.552, 0.543]}}, {"atoms": "6 Zr, bonded to 2 Cl of the added atoms", "rise_Å": 0.0, "Bader_charge_e": [2.65, 2.61], "change_of_Löwdin_charge_e": -0.13, "back_bonds_an_atom": {"before": 6.3, "kept": 4.8, "lost_in_the_exchange": 1.5}, "kept_back_bonds": {"to": "O", "length_Å": [2.188, 2.126], "ICOHP_eV": [-3.85, -4.3], "ICOBI": [0.512, 0.567]}}, {"atoms": "1 lifted Zr, bonded to 6 Cl of the added atoms", "rise_Å": 3.93, "Bader_charge_e": [2.65, 2.4], "change_of_Löwdin_charge_e": -0.43, "back_bonds_an_atom": {"before": 6.0, "kept": 0.0, "broken": 1.0, "lost_in_the_exchange": 5.0}}], "broken_back_bonds_in_the_cell": 1}, "levels_eV": {"about": "The edges are the highest filled and lowest empty levels on the mesh, from the vacuum over the top face. The whole slab's are often states of its untreated back. They are a thin slab's, which may be surface states, and aren't the bulk's ionisation energy or electron affinity.", "edges": {"r²SCAN+rVV10": {"before": {"whole_slab": [-6.85, -2.73]}, "after": {"whole_slab": [-8.3, -5.11]}}, "HSE06": {"before": {"whole_slab": [-7.54, -2.34]}, "after": {"whole_slab": [-8.9, -4.81]}}}, "rise_of_the_vacuum_level_over_the_held_atoms'_potential": {"r²SCAN+rVV10": 2.31, "RPBE": 2.28, "rev-vdW-DF2": 2.12, "HSE06": 2.4}}, "other_structures": {"others_that_r²SCAN+rVV10_relaxed_to_within_0.01_to_0.2_eV_a_cell": 3, "some_with_other_sites_or_bonds (which needn't be the next lowest)": [{"r²SCAN+rVV10_energy_above_this_one_eV_a_cell": 3.25, "added_atoms": "5 Cl bonded to 1 Zr; 5 Cl bonded to 2 Zr; 4 Cl bonded to 3 Zr. Broken bonds of the surface's own: 0."}]}, "structure": {"about": "Relaxed in r²SCAN+rVV10, in Cartesian Å, and without its 43 deepest atoms.", "cell": [[11.97, 0.0, 0.0], [-4.981, 11.115, 0.0], [0.0, 0.0, 28.0]], "added": ["Cl 4.41 2.03 15.41", "Cl 1.16 0.68 14.82", "Cl 1.73 4.22 14.38", "Cl 3.76 0.12 12.53", "Cl 4.37 3.55 12.28", "Cl -4.01 9.56 11.92", "Cl 0.94 2.21 11.73", "Cl 3.06 7.00 11.65", "Cl 6.58 6.41 11.49", "Cl 1.36 10.00 11.39", "Cl 9.42 1.53 11.07", "Cl 0.38 5.39 11.07", "Cl 9.47 5.50 11.05", "Cl -0.48 3.12 8.71"], "others": ["Zr 2.69 2.14 13.84", "O 4.04 9.22 10.21", "O 3.38 1.68 10.14", "O -1.50 9.02 10.13", "Zr -0.59 11.02 10.01", "Zr 4.99 7.35 9.90", "O 5.79 1.47 9.81", "O 6.55 3.89 9.79", "Zr 4.55 3.33 9.76", "O 4.17 5.35 9.72", "Zr -1.05 7.16 9.67", "Zr -3.62 9.42 9.57", "Zr 5.27 10.65 9.52", "Zr 2.22 5.79 9.48", "O 6.36 8.85 9.46", "O 0.22 0.18 9.46", "Zr 7.61 2.11 9.37", "Zr 1.57 1.72 9.34", "O 0.91 7.58 9.31", "Zr 7.75 5.45 9.19", "Zr 2.22 9.19 9.19", "O 2.41 3.75 8.96", "O -3.16 7.43 8.92", "O 8.22 0.13 8.81", "O -2.38 10.97 8.72", "O 8.70 3.71 8.59", "O 3.31 7.42 8.58", "O 0.51 10.20 8.43", "O 6.12 6.40 8.37", "O -1.11 6.57 7.71", "O 4.56 2.97 7.66", "O 5.23 10.41 7.55", "O 1.67 5.68 7.34", "O 7.28 1.98 7.26", "O -3.97 9.38 7.24", "O 1.71 1.87 7.16", "O 2.48 9.33 7.04", "O 8.12 5.64 7.03", "Zr 2.83 3.84 6.83", "Zr -2.84 7.56 6.78", "Zr 8.46 0.18 6.71", "O -1.52 9.13 6.64", "O 9.76 1.77 6.59", "O 4.08 5.44 6.55", "Zr -2.70 10.97 6.53", "Zr 8.62 3.63 6.49", "Zr 2.95 7.28 6.47", "Zr 0.40 9.73 6.34", "Zr 6.04 6.02 6.30", "O 4.24 0.46 6.29", "Zr -0.28 2.30 6.23", "O 4.93 7.88 6.23", "O -1.40 4.18 6.12", "Zr -0.10 5.78 6.08", "Zr 5.51 2.09 6.06", "Zr 6.24 9.47 6.04", "O 0.92 7.72 5.76", "O 6.57 4.03 5.74"]}, "run_times": ["r²SCAN+rVV10 relaxation of the starting surface in our DFT code, with other functionals' single points (108 atoms): 527 s on 16 vCPUs (AMD EPYC).", "r²SCAN+rVV10 relaxations of a gas in our DFT code, with other functionals' single points, 5 runs (2 to 5 atoms): 93 to 800 s each on 8 vCPUs (AMD EPYC).", "relaxations with the treatment undone, on the learned potential PET-MAD-S (1.6): 149 s on 16 vCPUs (AMD EPYC).", "HSE06 single points in our DFT code, from r²SCAN+rVV10's states, 2 runs (108 to 115 atoms): 49 to 73 s each on one H200.", "basin hopping on the learned potentials PET-MAD-XS and PET-MAD-S (1.6), 3 runs (115 atoms): 3,146 to 3,580 s each on 16 vCPUs (AMD EPYC).", "random changes to structures, with no calculation: 7 s on 4 vCPUs (Intel Xeon).", "relaxations with a learned potential, and not DFT, 4 runs (115 atoms): 1 to 26 s each on one shared H100.", "r²SCAN+rVV10 relaxations of a coverage's candidates in our DFT code, with other functionals' single points (115 atoms): 3,885 s on 16 vCPUs (AMD EPYC).", "r²SCAN+rVV10 relaxations of the surfaces that products leave behind, in our DFT code, with other functionals' single points (110 atoms): 812 s on 16 vCPUs (Intel Xeon)."]}